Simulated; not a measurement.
{"formula": "ZnInGaO4", "space_group": "R3m", "property": "point defect", "of": {"defect": "P on Zn's site"}, "method": {"name": "r²SCAN supercell at one k-point, searched from several starting structures in PBEsol, corrected for its size, and set against HSE06's band edges, with the energies of the states that are stable or nearly so from a larger supercell of 175 atoms", "program": "VASP 6.6.1, with our DFT code for the band edges and the permittivity, and pydefect 0.10.1 for the correction", "known_error": "This sort of defect wasn't checked systematically, but donors' levels deeper than 0.1 eV were 0.4 eV from measured ones on average, and anion vacancies' 0.6 eV; formation energies were 0.5 eV off for Schottky and Frenkel pairs, nearly all in halides, and a like calculation of neutral oxygen vacancies was 0.8 eV off; those tests had no larger supercell."}, "notes": ["Charges from +3 to +1 were calculated, in a supercell of 63 atoms whose images lie 9.9 Å apart. There, at one mean-value k-point, away from Γ, VASP relaxed 13 defect structures with PBEsol, and then, with r²SCAN, the best at each charge that the defect held. A relaxation stops, often at its first step in the second functional, once it is predicted to gain under 4 meV more in the first or 8 meV in the second, and that gain is counted. One that runs out of steps may have up to 50 meV left. The size correction (after Kumagai and Oba) uses a static permittivity of 9.4 to 13.0 by axis.", "The remaining notes are on the crystal's structure and ground state.", "The gap of an oxide of Zn, Cd, In or tetravalent Sn in r²SCAN is often half the real one."], "caution": "Some of these results are doubtful; see the notes after them.", "structure": {"cell": {"a": 3.311, "c": 25.764}, "sites": [["Zn", "3a", 0, 0, 0], ["In", "3a", 0, 0, 0.2157], ["Ga", "3a", 0, 0, 0.4316], ["O", "3a", 0, 0, 0.0977], ["O", "3a", 0, 0, 0.3553], ["O", "3a", 0, 0, 0.5074], ["O", "3a", 0, 0, 0.9235]], "relaxed_in": "r²SCAN", "starting_structure": "a calculated one from the Materials Project"}, "values": {"host_band_gap_eV": 3.01, "stable_charges": [3, 2], "further_charges_may_be_stable": true, "transition_levels": [{"charges": "+3/+2", "above_valence_band_eV": null, "below_conduction_band_eV": null}], "formation_energy_with_fermi_level_at_valence_band_top_eV": {"+3": -7.25, "+2": null}, "formation_energy_with_fermi_level_in_mid_gap_eV": -2.73, "growth_for_these_energies": {"favours_the_defect": "most", "chemical_potentials_from_elements_at_0_K_eV": {"P": -1.39, "Zn": -0.21}, "in_equilibrium_with": ["the phases into which the crystal would decompose, in its place", "solid In₂O₃ from the Materials Project", "solid ZnO from the Materials Project", "solid InO from Alexandria", "solid In₂O(PO₄) from the Materials Project"]}}, "ground_state": {"method": "r²SCAN", "program": "our DFT code", "energy_above_hull_meV_per_atom": 22, "magnetic_order": "none"}, "notes_on_the_results": {"notes": ["Aligned by the mean electrostatic potential, HSE06's valence-band top lies 0.96 eV below r²SCAN's, and its conduction-band bottom 0.29 eV above r²SCAN's, whose gap is 1.76 eV with the supercell's settings. Unless it is said below, a deep level stays put while those edges move, so its depth changes by that edge's shift.", "With r²SCAN, VASP also relaxed the states that are stable or nearly so in a larger supercell, of 175 atoms whose images lie 12.8 Å apart, and corrected them likewise. That changed their energies by −0.23 eV at +3. The results include those changes, while the structures and any other state's energy are the first cell's. Counting from the valence-band top, the first cell alone gave (+3/+2) not settled; (+2/+1) not settled; (+1/0) not settled. A still larger cell might move the formation energy by up to as much again, either way.", "The level (+3/+2) isn't settled: at a charge of +2, no state was found that holds its electron, but with a calculated band mass of 0.23 free-electron masses that would be bound too tightly for a hydrogen-like model. It isn't known whether the defect can turn negative.", "At a charge of +3, it has 4 O at 1.56 Å, where Zn had 4 O at 1.99 Å.", "These energies put the crystal 22 meV per atom above its competing phases of other formulas, which is within the functional's error, so it is taken as level with them, which narrows the chemical potentials' range or fixes them.", "These further numbers aren't settled. By r²SCAN's own states, at +3, +2 and +1, the metastable (+2/+1) lies 0.77 eV below the conduction-band bottom, and (+3/+2) lies 2.61 eV inside the conduction band. A level so far inside a band says little of the defect, since one of its two states is then far from the lowest at its charge.", "Whether a charge more negative than +2 is stable isn't known, since that turns on an energy that this method can't give.", "These numbers aren't settled, and are only for information. With the Fermi level at the valence-band top, the formation energy came out at −4.49 eV or less at a charge of +2, −1.59 eV or less at +1 and 1.39 eV or less at 0. A bound isn't a run's energy, but that of the next charge with a weakly bound carrier added.", "O₂ is taken as no richer than at 1000 K and 1 bar, and all else is at 0 K. With the Fermi level less than 2.42 eV above the valence-band top its energy is below zero, so it would form until it had pushed the Fermi level back.", "The size correction reaches 2.0 eV in the first supercell, so the energy at a charge of +3 is less sure. Only the nearest neighbours are listed, so longer bonds may be left out. HSE06 often makes so wide a gap too narrow, by a few tenths of an eV or, in the widest, by over 2 eV, so levels may lie further from one edge or both than is given, and one just inside the true gap may be missed. The edges' error also passes into the formation energies of charged states, and of those with a shallow or localised carrier.", "This defect has settled charges or levels only in r²SCAN, so no other functional confirms them.", "Across a series of dopants on Zn's site in this crystal, r²SCAN, HSE06 and DD-RSH-CAM mostly agree on the trend of the levels that all three give as values. Among 15 dopants, 74 pairs of those levels have the same charges and lie at least 5% of the gap apart in some functional, and all three put 62 of these pairs in the same order. That leaves out any level that one of them doesn't settle, on which they may agree less. On whether a dopant can turn positive, negative, both or neither anywhere in the gap, they agree for 13 of the 15 whose stable charges all three give."]}, "run_times": {"this_property": ["Our DFT code, r²SCAN single point (7 atoms, 121 k-points): 4 s on 4 vCPUs (AMD EPYC).", "Our DFT code, HSE06 single point with band energies (7 atoms, 121 k-points, bands at 3 k-points): 31 s on 16 vCPUs (AMD EPYC).", "Our DFT code, r²SCAN single point with band energies (7 atoms, 432 k-points, bands at 4 k-points): 5 s on 4 vCPUs (AMD EPYC).", "Our DFT code, r²SCAN DFPT Γ-point phonons, permittivity and Born charges with their ground state (7 atoms, 256 k-points, further k-points of its own for the field's response): 15 s on 16 vCPUs (AMD EPYC).", "pydefect, finite-size charge corrections, 17 runs: 2 to 4 s each on 4 vCPUs (AMD EPYC), summing to 51 s.", "Its runs, timed or not, include those on the perfect crystal, and any on an element, but not those behind its hull of competing phases."]}}